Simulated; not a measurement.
{"formula": "LiPaPt6", "space_group": "P4/mmm", "property": "relaxed structure and formation energy", "method": {"name": "r²SCAN", "program": "dft", "known_error": "On compounds of Pa to Cm in our tests, with or without rVV10, it missed over 50 measured formation enthalpies by 0.07 to 0.08 eV per atom and 147 volumes by 2.2% on average. Its competing phases and elements may have used any of our builds. Put on one zero, their energies agreed within 0.13 meV per atom in nine of ten, but about one magnetic run in fifty ended in another state."}, "notes": ["A learned potential took the relaxation's first steps, and DFT finished it. No distortion of lower symmetry was looked for, except any that an order of spins or orbitals brings, so the crystal may be unstable against one.", "The values with spin–orbit coupling rest on a further run, with no atom moved. All the others leave it out. With Pa to Cm we haven't tested the coupling's effect on the formation energy against measurement, and it can differ much between functionals and between programs.", "The hull is built from a list of measured and predicted phases of these elements, in the same method. Most of those were relaxed by a learned potential and then loosely by DFT, which in a few left the potential's cell as it was.", "In our tests the cohesive energies of 22 transition metals missed by 0.4 eV per atom on average, and a compound carries its elements' errors in proportion.", "In our tests the cohesive energies of Th to Cm missed by up to 1 eV per atom.", "The states at the Fermi level are averaged over about 0.1 eV.", "A label such as Pt1 counts that element's sites, in the structure's order.", "The formation energy is relative to bcc Li, tetragonal Pa and fcc Pt.", "Our list of phases has no other structure of this formula, so none was compared.", "Few compounds of Pa have been made, so a missing competing phase is likelier than usual.", "Protactinium has no stable isotope, so this crystal is radioactive.", "DFT can miss strong correlation in the 5f bands of protactinium, so the real states at the Fermi level may be quite different."], "values": {"formation_energy_eV_per_atom": -0.815, "energy_above_hull_meV_per_atom": 0, "cohesive_energy_eV_per_atom": 6.07, "band_gap_eV": 0.0, "states_at_fermi_level_per_eV_per_atom": 0.7, "unenhanced_sommerfeld_coefficient_mJ_per_K2_per_mol_of_atoms": 1.66, "density_g_per_cm3": 18.03, "volume_Å3_per_atom": 16.22, "magnetic_order": "none", "formation_energy_with_spin_orbit_eV_per_atom": -0.8, "band_gap_with_spin_orbit_eV": 0.0, "states_at_fermi_level_with_spin_orbit_per_eV_per_atom": 0.73, "dimensions_of_bonding": 3, "is_polar": false, "nearest_neighbours_Å": {"Pt–Pt": 2.78, "Li–Pt": 2.81, "Pa–Pt": 2.85}, "neighbours": {"Li": "12 Pt (8 at 2.81 and 4 at 2.85 Å) [cuboctahedron]", "Pa": "12 Pt (4 at 2.85 and 8 at 2.87 Å) [cuboctahedron]", "Pt1": "8 Pt at 2.84 Å, 2 Li at 2.85 Å and 2 Pa at 2.85 Å [cuboctahedron]", "Pt2": "8 Pt (2 at 2.78, 4 at 2.84 and 2 at 2.91 Å), 2 Li at 2.81 Å and 2 Pa at 2.87 Å [cuboctahedron]"}, "lowest_mixture_of_other_formulas": [{"formula": "PaPt4", "space_group": "Imma", "share_of_atoms": 0.625, "formation_energy_eV_per_atom": -0.929, "structure_is_from": "Alexandria"}, {"formula": "Li3Pt5", "space_group": "R-3m", "share_of_atoms": 0.25, "formation_energy_eV_per_atom": -0.578, "structure_is_from": "Alexandria"}, {"formula": "LiPt3", "space_group": "Cmmm", "share_of_atoms": 0.125, "formation_energy_eV_per_atom": -0.47, "structure_is_from": "Alexandria"}], "energy_above_that_mixture_meV_per_atom": -32}, "structure": {"cell": {"a": 5.69, "c": 4.007}, "sites": [["Li", "1a", 0, 0, 0], ["Pa", "1c", 0.5, 0.5, 0], ["Pt", "2f", 0, 0.5, 0], ["Pt", "4k", 0.2442, 0.2442, 0.5]], "relaxed_in": "r²SCAN", "before_relaxation": {"source": "a calculated one from the Alexandria database", "space_group": "P4/mmm", "cell": {"a": 5.725, "c": 4.041}, "sites": [["Li", "1a", 0, 0, 0], ["Pa", "1c", 0.5, 0.5, 0], ["Pt", "2f", 0, 0.5, 0], ["Pt", "4k", 0.2452, 0.2452, 0.5]]}}, "notes_on_the_results": {"notes": ["The relaxed crystal is itself among the listed phases, one from Alexandria.", "No lower state came from starting with parallel or opposed spins."]}, "run_times": {"relaxation_and_ground_state": ["The learned potential PET-MAD, first guess at the structure, which DFT may not use (8 atoms): 12 s on 4 vCPUs (Intel Xeon).", "r²SCAN single point, 11 runs: from 5 s (8 atoms, 216 k-points, light settings) to 51 s (16 atoms, 108 k-points, spin-polarised, light settings) on 4 vCPUs (Intel Xeon), summing to 3.3 min.", "r²SCAN single point, 2 runs (16 atoms, 5×5×5 k-mesh, spin-polarised, light settings): 12 to 14 s each on 16 vCPUs (Intel Xeon).", "r²SCAN relaxation (8 atoms, 300 k-points, 6 steps): 13 s on 4 vCPUs (Intel Xeon 6975P-C).", "r²SCAN single point with band energies (8 atoms, 350 k-points, bands at 176 k-points): 18 s on 4 vCPUs (Intel Xeon 6975P-C).", "r²SCAN single point with density of states (8 atoms, 175 k-points, 1,400-point k-mesh for the density of states): 12 s on 4 vCPUs (Intel Xeon Platinum 8488C).", "r²SCAN+SOC single point with density of states (8 atoms, 175 k-points, 1,400-point k-mesh for the density of states): 21 s on 16 vCPUs (Intel Xeon).", "Together these used 29 vCPU-minutes."]}}